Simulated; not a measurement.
{"formula": "K4NaMg3F12", "space_group": "Im-3m", "property": "Bader charges", "method": {"name": "r²SCAN, with Bader's analysis of the density", "program": "our DFT code", "known_error": "In our tests on over 100 crystals, our DFT code's and VASP's mean charges of an element differed by 0.01 e in the median, and by about 0.3 e at most, in perchlorates, where our DFT code's match a calculation with all the electrons."}, "notes": ["A Bader charge is not an oxidation state: in a salt it's usually smaller, and in an alloy it also counts how the atoms share the space.", "Our own script averages the atoms' charges, and gives any maximum of the density on a bond between two like atoms of a non-metal or metalloid to those atoms.", "Electrons between the atoms, as in an electride, count as an atom's unless the density has a maximum there.", "The remaining notes are on the crystal's structure and ground state.", "Without a U, r²SCAN can turn an insulating oxide or halide with moments into a metal.", "r²SCAN can give a metal moments that are too large, or that the real one lacks, and can choose the wrong order."], "caution": "The crystal's structure or ground state is in some doubt; see the notes after the results.", "structure": {"cell": {"a": 8.124}, "sites": [["K", "8c", 0.25, 0.25, 0.25], ["Na", "2a", 0, 0, 0], ["Mg", "6b", 0, 0.5, 0.5], ["F", "12d", 0.25, 0, 0.5], ["F", "12e", 0.2658, 0, 0]], "relaxed_in": "r²SCAN", "starting_structure": "a calculated one from the Alexandria database"}, "values": {"mean_charges_e": {"K": 0.9, "Na": 0.89, "Mg": 1.79, "F": -0.82}, "mean_basin_volumes_Å3": {"K": 17.9, "Na": 6.9, "Mg": 4.4, "F": 14.7}}, "ground_state": {"method": "r²SCAN", "program": "our DFT code", "energy_above_hull_meV_per_atom": 40, "magnetic_order": "ferromagnetic", "kind_of_order_is_decided_in_this_method": false}, "notes_on_the_results": {"notes": ["The remaining notes are on the crystal's structure and ground state.", "The magnetic order is undecided, since the lowest states are too close to rank with confidence.", "The ground state's Fermi level lies less than 0.1 eV below a gap of about 8.1 eV, with 1 hole between them for every 20 atoms. A functional without exact exchange, or a high symmetry, can spread out a carrier that the real crystal traps."]}, "run_times": {"this_property": ["Our DFT code, r²SCAN single point with Bader charges (20 atoms, 7×7×7 k-mesh, spin-polarised): 23 s on 16 vCPUs (Intel Xeon)."]}}